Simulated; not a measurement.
{"formula": "AgVP2S6", "space_group": "P2/c", "property": "effective masses", "method": {"name": "r²SCAN+rVV10 without spin–orbit coupling or phonons, as the bare bands' conductivity masses, averaged over each edge's carriers at 300 K", "program": "The DFT code and BoltzTraP2 26.3.1", "known_error": "We have no test on magnets or on bands as narrow as its electrons', whose masses depend strongly on the functional, and whose real carriers often hop as small polarons."}, "notes": ["The layers lie in the bc plane.", "A carrier's mass is the harmonic mean over directions.", "The distance to the next band is the least at one k-point, among the states within 0.1 eV of the edge.", "The moments are held in their order, which a real crystal may have lost at 300 K. Another order, even of nearly the same energy, can halve or double a heavy mass.", "Coordinates of k are in the reciprocal axes of the conventional cell.", "The remaining notes are on the crystal's structure and ground state.", "Without a U, the gap in r²SCAN+rVV10 of a compound with moments on an open d shell can be several times too narrow.", "r²SCAN+rVV10 can choose the wrong magnetic order, or give one to a crystal that really has none."], "caution": "Some of these results are doubtful; see the notes after them.", "values": {"electron_mass_mₑ": 5.2, "electron_masses_by_direction_mₑ": {"at 22° from the normal to the bc plane": 3.1, "at 22° from c": 6.6, "along b": 9.2}, "electron_mass_within_layers_mₑ": 7.1, "electron_density_of_states_mass_mₑ": 3.9, "effective_density_of_conduction_states_at_300_K_per_cm3": 1.9e+20, "conduction_bottom_at": "Γ", "distance_to_the_next_conduction_band_of_its_spin_eV": 1.04, "hole_mass_mₑ": 2.6, "hole_masses_by_direction_mₑ": {"along b": 2.1, "at 35° from the normal to the bc plane": 2.3, "at 35° from c": 4.2}, "hole_mass_within_layers_mₑ": 2.6, "hole_density_of_states_mass_mₑ": 3.6, "effective_density_of_valence_states_at_300_K_per_cm3": 1.7e+20, "valence_top_at": "zone-boundary point k = (0.5, 0.5, 0)", "distance_to_the_next_valence_band_of_its_spin_eV": 0.04}, "structure": {"cell": {"a": 6.767, "b": 10.647, "c": 5.929, "beta": 106.62}, "sites": [["Ag", "2e", 0, 0.0641, 0.25], ["V", "2e", 0, 0.4183, 0.25], ["P", "4g", 0.1705, 0.2529, 0.8003], ["S", "4g", 0.2284, 0.421, 0.991], ["S", "4g", 0.2402, 0.2694, 0.4882], ["S", "4g", 0.2826, 0.1023, 0.9851]], "relaxed_in": "r²SCAN+rVV10", "starting_structure": "a measured one from the Crystallography Open Database"}, "ground_state": {"method": "r²SCAN+rVV10", "program": "dft", "energy_above_hull_meV_per_atom": 0, "magnetic_order": "antiferromagnetic"}, "notes_on_the_results": {"notes": ["The gap of these bands, 0.45 eV, is well under HSE06's, 1.53, but HSE06 can overstate the gaps of such compounds, so either may be the nearer.", "The real crystal may be a metal, without these band edges.", "The remaining notes are on the crystal's structure and ground state.", "Against the structure on which the magnetic orders were first compared, the lowest one's relaxation strains the crystal by up to 1.5% and shifts atoms by up to 0.13 Å."]}, "run_times": {"this_property": ["r²SCAN+rVV10 single point with band energies, 5 runs (20 atoms, 100 k-points, spin-polarised): from 79 s (bands at 50 k-points) to 3.6 min (bands at 320 k-points) on 16 vCPUs, summing to 14 min.", "BoltzTraP2, band interpolation and Boltzmann transport (20 atoms, 10 bands, 562 irreducible k-points): 5 s on 4 vCPUs (AMD EPYC).", "Together these used 3.7 vCPU-hours."]}}